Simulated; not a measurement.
{"material": "amorphous Hf₀.₉Mg₀.₁O₁.₉ on 4H-SiC", "family": "amorphous insulators on GaN and silicon carbide", "design": {"channel": "4H-SiC", "host": "Hf", "guest": "Mg", "share": 0.1, "nitrogen": 0}, "what": "one periodic stack of partly crystallised Hf₀.₉Mg₀.₁O₁.₉ and 4H-SiC(0001), with two interfaces", "formula": "Hf29Mg3C120H24O73Si120", "method": "Quenched from the melt with the learned potential PET-MAD, and partly relaxed in r²SCAN with the channel's inner planes held. The barriers use this stack's line-up, HSE06 edges for the channel, and dielectric-dependent PBE0 edges for the vibrating glass. The channel is two mirrored halves, whose backs are capped with hydrogen and face each other across a gap.", "check_against_measurements": {"summary": "Barriers for holes were compared with 18 photoemission values from three groups, mostly of simple oxides on GaN. A change of insulator within one group's values was 0.63 eV off, against 1.03 eV for predicting no change, but among the metal oxides alone it was hardly better than predicting no change. Barriers for electrons failed the same check (1.6 eV off, no better than no change), and oxynitrides, the interface's own dipole and the other properties are unchecked.", "properties": {"barrier for holes": {"bar": "missed, with an error in a change of 0.63 eV, where 0.5 was allowed and predicting no change gives 1.03", "least_change_taken_as_resolved": "0.65 eV"}}, "failed": {"barrier for electrons": "an error in a change of 1.63 eV, against a bar of 0.50 and 1.60 for predicting no change"}}, "known_limit": "Against 12 measured cases on GaN and SiC, ten of this method's conduction edges were within about 0.8 eV, as often high as low. MgO's was about 3 eV too low, and that of an oxide of Al and Ti 1.5 eV too high. So a change in the barrier for electrons between insulators was no better than predicting none.", "caveats": ["By our own rule, a cell is partly crystallised if its cations' strongest Bragg peak is over half a perfect crystal's. Glassy ones have 0.15 to 0.4 of it, and some lie between.", "The hybrid's gaps of these glasses can miss those of real films by about 2 eV either way. Silica's is 9.9 eV against a measured 8.9 (Afanas'ev and Stesmans, 2000), and MgO's barriers on GaN are 2.3 eV for holes and 0.1 for electrons, against a measured 1.2 and 2.8 (Supardan and colleagues, 2019)."], "against_photoemission": "This very pair wasn't compared. In the check's HfO₂ on 4H-SiC, the insulator's conduction edge over the channel's valence edge is 0.23 eV above one group's measured value, and the barrier for holes is 0.57 eV above one group's measured value. This design may miss by another amount.", "quench_ps": 14.1, "partly_crystallised": true, "strongest_bragg_peak_of_the_cations": 0.639, "barriers_ev": {"electrons": 0.681, "holes": 2.173}, "r2scan_gap_at_one_k_point_ev": 2.607, "largest_force_left_ev_angstrom": 0.084, "structure_from_learned_potential": {"lattice_angstrom": [[9.228, 5.328, 0.0], [-9.228, 5.328, 0.0], [0.0, 0.0, 43.486]], "sites_fractional": [["Si", 0.999, 0.5042, 0.6299], ["Si", 0.1707, 0.8372, 0.6296], ["Si", 0.0023, 0.003, 0.6297], ["Si", 0.1698, 0.3364, 0.631], ["Si", 0.3333, 0.6655, 0.63], ["Si", 0.3335, 0.1692, 0.6294], ["Si", 0.5007, 0.503, 0.6303], ["Si", 0.6694, 0.8359, 0.631], ["Si", 0.5008, 0.0047, 0.6315], ["Si", 0.6696, 0.335, 0.6304], ["Si", 0.8323, 0.668, 0.6296], ["Si", 0.8327, 0.1651, 0.6308], ["C", 0.1677, 0.6685, 0.6158], ["C", 0.3357, 0.0027, 0.6154], ["C", 0.1676, 0.1695, 0.6156], ["C", 0.3343, 0.5016, 0.6151], ["C", 0.5005, 0.8361, 0.6176], ["C", 0.5027, 0.3358, 0.6165], ["C", 0.667, 0.6693, 0.6158], ["C", 0.8347, 0.0019, 0.6154], ["C", 0.6678, 0.1676, 0.6164], ["C", 0.833, 0.5012, 0.6152], ["C", 0.002, 0.8349, 0.6163], ["C", 0.9997, 0.3349, 0.6176], ["Si", 0.1668, 0.6669, 0.5723], ["Si", 0.3339, 0.0003, 0.5722], ["Si", 0.1667, 0.1673, 0.5723], ["Si", 0.3335, 0.5002, 0.5722], ["Si", 0.5001, 0.8339, 0.573], ["Si", 0.5007, 0.3339, 0.5726], ["Si", 0.6665, 0.6672, 0.5724], ["Si", 0.8335, 0.0004, 0.5723], ["Si", 0.6667, 0.1666, 0.5725], ["Si", 0.833, 0.4999, 0.5721], ["Si", 0.0003, 0.8336, 0.5724], ["Si", 0.9998, 0.3334, 0.573], ["C", 0.1667, 0.5, 0.5579], ["C", 0.3333, 0.8333, 0.5579], ["C", 0.1667, 1.0, 0.5579], ["C", 0.3333, 0.3333, 0.5579], ["C", 0.5, 0.6667, 0.5579], ["C", 0.5, 0.1667, 0.5579], ["C", 0.6667, 0.5, 0.5579], ["C", 0.8333, 0.8333, 0.5579], ["C", 0.6667, 1.0, 0.5579], ["C", 0.8333, 0.3333, 0.5579], ["C", 0.0, 0.6667, 0.5579], ["C", 0.0, 0.1667, 0.5579], ["Si", 0.1667, 0.5, 0.5144], ["Si", 0.3333, 0.8333, 0.5144], ["Si", 0.1667, 1.0, 0.5144], ["Si", 0.3333, 0.3333, 0.5144], ["Si", 0.5, 0.6667, 0.5144], ["Si", 0.5, 0.1667, 0.5144], ["Si", 0.6667, 0.5, 0.5144], ["Si", 0.8333, 0.8333, 0.5144], ["Si", 0.6667, 1.0, 0.5144], ["Si", 0.8333, 0.3333, 0.5144], ["Si", 0.0, 0.6667, 0.5144], ["Si", 0.0, 0.1667, 0.5144], ["C", 0.1667, 0.6667, 0.4999], ["C", 0.3333, 0.0, 0.4999], ["C", 0.1667, 0.1667, 0.4999], ["C", 0.3333, 0.5, 0.4999], ["C", 0.5, 0.8333, 0.4999], ["C", 0.5, 0.3333, 0.4999], ["C", 0.6667, 0.6667, 0.4999], ["C", 0.8333, 0.0, 0.4999], ["C", 0.6667, 0.1667, 0.4999], ["C", 0.8333, 0.5, 0.4999], ["C", 0.0, 0.8333, 0.4999], ["C", 0.0, 0.3333, 0.4999], ["Si", 0.1667, 0.6667, 0.4565], ["Si", 0.3333, 0.0, 0.4565], ["Si", 0.1667, 0.1667, 0.4565], ["Si", 0.3333, 0.5, 0.4565], ["Si", 0.5, 0.8333, 0.4565], ["Si", 0.5, 0.3333, 0.4565], ["Si", 0.6667, 0.6667, 0.4565], ["Si", 0.8333, 0.0, 0.4565], ["Si", 0.6667, 0.1667, 0.4565], ["Si", 0.8333, 0.5, 0.4565], ["Si", 0.0, 0.8333, 0.4565], ["Si", 0.0, 0.3333, 0.4565], ["C", 1.0, 0.5, 0.4421], ["C", 0.1667, 0.8333, 0.4421], ["C", 0.0, 0.0, 0.4421], ["C", 0.1667, 0.3333, 0.4421], ["C", 0.3333, 0.6667, 0.4421], ["C", 0.3333, 0.1667, 0.4421], ["C", 0.5, 0.5, 0.4421], ["C", 0.6667, 0.8333, 0.4421], ["C", 0.5, 1.0, 0.4421], ["C", 0.6667, 0.3333, 0.4421], ["C", 0.8333, 0.6667, 0.4421], ["C", 0.8333, 0.1667, 0.4421], ["Si", 1.0, 0.5, 0.3986], ["Si", 0.1667, 0.8333, 0.3986], ["Si", 0.0, 0.0, 0.3986], ["Si", 0.1667, 0.3333, 0.3986], ["Si", 0.3333, 0.6667, 0.3986], ["Si", 0.3333, 0.1667, 0.3986], ["Si", 0.5, 0.5, 0.3986], ["Si", 0.6667, 0.8333, 0.3986], ["Si", 0.5, 1.0, 0.3986], ["Si", 0.6667, 0.3333, 0.3986], ["Si", 0.8333, 0.6667, 0.3986], ["Si", 0.8333, 0.1667, 0.3986], ["C", 0.1667, 0.6667, 0.3841], ["C", 0.3333, 0.0, 0.3841], ["C", 0.1667, 0.1667, 0.3841], ["C", 0.3333, 0.5, 0.3841], ["C", 0.5, 0.8333, 0.3841], ["C", 0.5, 0.3333, 0.3841], ["C", 0.6667, 0.6667, 0.3841], ["C", 0.8333, 0.0, 0.3841], ["C", 0.6667, 0.1667, 0.3841], ["C", 0.8333, 0.5, 0.3841], ["C", 0.0, 0.8333, 0.3841], ["C", 0.0, 0.3333, 0.3841], ["H", 0.1667, 0.6667, 0.3595], ["H", 0.3333, 0.0, 0.3595], ["H", 0.1667, 0.1667, 0.3595], ["H", 0.3333, 0.5, 0.3595], ["H", 0.5, 0.8333, 0.3595], ["H", 0.5, 0.3333, 0.3595], ["H", 0.6667, 0.6667, 0.3595], ["H", 0.8333, 0.0, 0.3595], ["H", 0.6667, 0.1667, 0.3595], ["H", 0.8333, 0.5, 0.3595], ["H", 0.0, 0.8333, 0.3595], ["H", 0.0, 0.3333, 0.3595], ["Si", 0.9988, 0.4986, 0.9997], ["Si", 0.1651, 0.8268, 0.0001], ["Si", 0.9964, 0.998, 0.9996], ["Si", 0.1693, 0.3334, 0.9979], ["Si", 0.3326, 0.6625, 0.9996], ["Si", 0.3304, 0.1628, 0.9997], ["Si", 0.4994, 0.4968, 0.9986], ["Si", 0.6619, 0.8291, 0.0004], ["Si", 0.5002, 0.9986, 0.9997], ["Si", 0.6646, 0.3301, 0.9973], ["Si", 0.834, 0.6664, 0.9988], ["Si", 0.8338, 0.1725, 0.0013], ["C", 0.166, 0.6637, 0.0146], ["C", 0.3314, 0.996, 0.014], ["C", 0.1642, 0.1646, 0.0134], ["C", 0.3341, 0.4981, 0.0141], ["C", 0.4973, 0.831, 0.0142], ["C", 0.4988, 0.33, 0.0132], ["C", 0.6662, 0.6643, 0.0136], ["C", 0.8309, 0.9999, 0.014], ["C", 0.6646, 0.1663, 0.0144], ["C", 0.8307, 0.4975, 0.0131], ["C", 0.0008, 0.833, 0.0137], ["C", 0.0032, 0.3348, 0.0141], ["Si", 0.1666, 0.6662, 0.0579], ["Si", 0.3329, 0.9992, 0.0577], ["Si", 0.1662, 0.1665, 0.0574], ["Si", 0.3334, 0.4995, 0.0575], ["Si", 0.4993, 0.8329, 0.0578], ["Si", 0.5001, 0.3329, 0.0572], ["Si", 0.6664, 0.6659, 0.0574], ["Si", 0.833, 0.0, 0.0577], ["Si", 0.666, 0.1669, 0.0578], ["Si", 0.8324, 0.4993, 0.0571], ["Si", 0.0004, 0.8335, 0.0576], ["Si", 0.0012, 0.334, 0.0577], ["C", 0.1667, 0.5, 0.0723], ["C", 0.3333, 0.8333, 0.0723], ["C", 0.1667, 1.0, 0.0723], ["C", 0.3333, 0.3333, 0.0723], ["C", 0.5, 0.6667, 0.0723], ["C", 0.5, 0.1667, 0.0723], ["C", 0.6667, 0.5, 0.0723], ["C", 0.8333, 0.8333, 0.0723], ["C", 0.6667, 1.0, 0.0723], ["C", 0.8333, 0.3333, 0.0723], ["C", 0.0, 0.6667, 0.0723], ["C", 0.0, 0.1667, 0.0723], ["Si", 0.1667, 0.5, 0.1158], ["Si", 0.3333, 0.8333, 0.1158], ["Si", 0.1667, 1.0, 0.1158], ["Si", 0.3333, 0.3333, 0.1158], ["Si", 0.5, 0.6667, 0.1158], ["Si", 0.5, 0.1667, 0.1158], ["Si", 0.6667, 0.5, 0.1158], ["Si", 0.8333, 0.8333, 0.1158], ["Si", 0.6667, 1.0, 0.1158], ["Si", 0.8333, 0.3333, 0.1158], ["Si", 0.0, 0.6667, 0.1158], ["Si", 0.0, 0.1667, 0.1158], ["C", 0.1667, 0.6667, 0.1303], ["C", 0.3333, 0.0, 0.1303], ["C", 0.1667, 0.1667, 0.1303], ["C", 0.3333, 0.5, 0.1303], ["C", 0.5, 0.8333, 0.1303], ["C", 0.5, 0.3333, 0.1303], ["C", 0.6667, 0.6667, 0.1303], ["C", 0.8333, 0.0, 0.1303], ["C", 0.6667, 0.1667, 0.1303], ["C", 0.8333, 0.5, 0.1303], ["C", 0.0, 0.8333, 0.1303], ["C", 0.0, 0.3333, 0.1303], ["Si", 0.1667, 0.6667, 0.1737], ["Si", 0.3333, 0.0, 0.1737], ["Si", 0.1667, 0.1667, 0.1737], ["Si", 0.3333, 0.5, 0.1737], ["Si", 0.5, 0.8333, 0.1737], ["Si", 0.5, 0.3333, 0.1737], ["Si", 0.6667, 0.6667, 0.1737], ["Si", 0.8333, 0.0, 0.1737], ["Si", 0.6667, 0.1667, 0.1737], ["Si", 0.8333, 0.5, 0.1737], ["Si", 0.0, 0.8333, 0.1737], ["Si", 0.0, 0.3333, 0.1737], ["C", 1.0, 0.5, 0.1881], ["C", 0.1667, 0.8333, 0.1881], ["C", 0.0, 0.0, 0.1881], ["C", 0.1667, 0.3333, 0.1881], ["C", 0.3333, 0.6667, 0.1881], ["C", 0.3333, 0.1667, 0.1881], ["C", 0.5, 0.5, 0.1881], ["C", 0.6667, 0.8333, 0.1881], ["C", 0.5, 1.0, 0.1881], ["C", 0.6667, 0.3333, 0.1881], ["C", 0.8333, 0.6667, 0.1881], ["C", 0.8333, 0.1667, 0.1881], ["Si", 1.0, 0.5, 0.2316], ["Si", 0.1667, 0.8333, 0.2316], ["Si", 0.0, 0.0, 0.2316], ["Si", 0.1667, 0.3333, 0.2316], ["Si", 0.3333, 0.6667, 0.2316], ["Si", 0.3333, 0.1667, 0.2316], ["Si", 0.5, 0.5, 0.2316], ["Si", 0.6667, 0.8333, 0.2316], ["Si", 0.5, 1.0, 0.2316], ["Si", 0.6667, 0.3333, 0.2316], ["Si", 0.8333, 0.6667, 0.2316], ["Si", 0.8333, 0.1667, 0.2316], ["C", 0.1667, 0.6667, 0.2461], ["C", 0.3333, 0.0, 0.2461], ["C", 0.1667, 0.1667, 0.2461], ["C", 0.3333, 0.5, 0.2461], ["C", 0.5, 0.8333, 0.2461], ["C", 0.5, 0.3333, 0.2461], ["C", 0.6667, 0.6667, 0.2461], ["C", 0.8333, 0.0, 0.2461], ["C", 0.6667, 0.1667, 0.2461], ["C", 0.8333, 0.5, 0.2461], ["C", 0.0, 0.8333, 0.2461], ["C", 0.0, 0.3333, 0.2461], ["H", 0.1667, 0.6667, 0.2707], ["H", 0.3333, 0.0, 0.2707], ["H", 0.1667, 0.1667, 0.2707], ["H", 0.3333, 0.5, 0.2707], ["H", 0.5, 0.8333, 0.2707], ["H", 0.5, 0.3333, 0.2707], ["H", 0.6667, 0.6667, 0.2707], ["H", 0.8333, 0.0, 0.2707], ["H", 0.6667, 0.1667, 0.2707], ["H", 0.8333, 0.5, 0.2707], ["H", 0.0, 0.8333, 0.2707], ["H", 0.0, 0.3333, 0.2707], ["Hf", 0.5262, 0.8523, 0.818], ["O", 0.8244, 0.6556, 0.6669], ["O", 0.2624, 0.0249, 0.8486], ["O", 0.1911, 0.844, 0.668], ["O", 0.5002, 0.4926, 0.7764], ["Hf", 0.8225, 0.0285, 0.7685], ["O", 0.3311, 0.2709, 0.9008], ["O", 0.1677, 0.8152, 0.9607], ["O", 0.1303, 0.8408, 0.7878], ["Hf", 0.815, 0.5168, 0.6977], ["O", 0.8542, 0.8856, 0.8402], ["O", 0.7244, 0.0799, 0.9068], ["O", 0.4113, 0.37, 0.8382], ["O", 0.3272, 0.7963, 0.9036], ["Hf", 0.1675, 0.1778, 0.7539], ["O", 0.4709, 0.1095, 0.9026], ["O", 0.6378, 0.8289, 0.7763], ["O", 0.7281, 0.0416, 0.819], ["O", 0.177, 0.51, 0.7202], ["O", 0.852, 0.2224, 0.7771], ["O", 0.9725, 0.1468, 0.7317], ["O", 0.4963, 0.6513, 0.8324], ["O", 0.6881, 0.3362, 0.6689], ["Hf", 0.1688, 0.6653, 0.6957], ["O", 0.8447, 0.6789, 0.8971], ["O", 0.8343, 0.1846, 0.9636], ["O", 0.2186, 0.5066, 0.8435], ["O", 0.997, 0.5256, 0.6679], ["Mg", 0.3433, 0.0277, 0.8056], ["Hf", 0.3855, 0.6724, 0.875], ["Hf", 0.0131, 0.3895, 0.7528], ["Hf", 0.1646, 0.6241, 0.9338], ["O", 0.4965, 0.0022, 0.9617], ["Hf", 0.3438, 0.4722, 0.809], ["O", 0.8892, 0.3918, 0.8406], ["Hf", 0.3404, 0.4754, 0.6977], ["O", 0.495, 0.4887, 0.9612], ["O", 0.0688, 0.6197, 0.8903], ["Hf", 0.0154, 0.8257, 0.7512], ["O", 0.471, 0.9571, 0.7837], ["Hf", 0.9506, 0.8234, 0.9282], ["O", 0.5034, 0.027, 0.6699], ["Hf", 0.5145, 0.3199, 0.7557], ["O", 0.9743, 0.9893, 0.9611], ["O", 0.1838, 0.3468, 0.6681], ["Hf", 0.7973, 0.9981, 0.8672], ["O", 0.3189, 0.6513, 0.6682], ["Hf", 0.797, 0.0088, 0.9414], ["O", 0.3309, 0.1732, 0.7775], ["Hf", 0.4245, 0.2185, 0.8665], ["Hf", 0.2014, 0.8347, 0.8705], ["O", 0.5374, 0.1645, 0.8329], ["O", 0.6648, 0.3242, 0.7801], ["O", 0.8759, 0.3722, 0.9007], ["O", 0.9975, 0.0043, 0.6673], ["Hf", 0.4524, 0.8163, 0.7502], ["Hf", 0.8463, 0.9825, 0.6956], ["O", 0.0069, 0.5071, 0.9621], ["Hf", 0.0404, 0.3899, 0.8717], ["O", 0.1602, 0.0046, 0.7263], ["O", 0.3507, 0.6733, 0.7849], ["Hf", 0.3463, 0.4197, 0.9285], ["Hf", 0.682, 0.2444, 0.9189], ["O", 0.6793, 0.0062, 0.7275], ["O", 0.3275, 0.1588, 0.6666], ["O", 0.8182, 0.1479, 0.6696], ["O", 0.4867, 0.6656, 0.7257], ["O", 0.84, 0.3516, 0.7199], ["O", 0.3228, 0.1465, 0.9619], ["Mg", 0.1672, 0.6765, 0.8057], ["O", 0.6852, 0.8484, 0.6683], ["O", 0.9935, 0.9993, 0.7774], ["O", 0.664, 0.3195, 0.9596], ["O", 0.4832, 0.5811, 0.8953], ["O", 0.1838, 0.3363, 0.9606], ["O", 0.0004, 0.6725, 0.7199], ["O", 0.6402, 0.3715, 0.8842], ["O", 0.1696, 0.346, 0.7774], ["Mg", 0.5815, 0.5506, 0.8597], ["O", 0.4917, 0.5045, 0.6675], ["Hf", 0.3219, 0.0262, 0.6978], ["O", 0.0363, 0.7075, 0.8412], ["O", 0.8496, 0.6827, 0.9617], ["Hf", 0.7297, 0.2442, 0.8134], ["O", 0.1515, 0.9177, 0.9083], ["O", 0.8654, 0.9347, 0.9058], ["O", 0.753, 0.5804, 0.8375], ["Hf", 0.8521, 0.5291, 0.8729], ["Hf", 0.3368, 0.0015, 0.9371], ["O", 0.3251, 0.6544, 0.9618], ["O", 0.9753, 0.1914, 0.8639], ["O", 0.8282, 0.84, 0.7285], ["Hf", 0.6482, 0.6622, 0.7507], ["O", 0.5751, 0.8666, 0.8646], ["O", 0.3316, 0.321, 0.7259], ["O", 0.3179, 0.8411, 0.7211], ["O", 0.3275, 0.7982, 0.8388], ["O", 0.0277, 0.5354, 0.7779], ["Hf", 0.6787, 0.1678, 0.7009], ["O", 0.6581, 0.5013, 0.7264], ["Hf", 0.9066, 0.7614, 0.8189], ["O", 0.2105, 0.4915, 0.906], ["O", 0.6575, 0.8347, 0.9626], ["O", 0.5048, 0.1679, 0.7219], ["O", 0.8295, 0.6981, 0.776]]}, "structure_after_r2scan": {"lattice_angstrom": [[9.228, 5.328, 0.0], [-9.228, 5.328, 0.0], [0.0, 0.0, 43.486]], "sites_fractional": [["Si", 0.9988, 0.504, 0.6301], ["Si", 0.1703, 0.837, 0.6297], ["Si", 0.0022, 0.0026, 0.6298], ["Si", 0.1695, 0.3362, 0.6312], ["Si", 0.3332, 0.6654, 0.6302], ["Si", 0.3329, 0.1689, 0.6296], ["Si", 0.5006, 0.5029, 0.6305], ["Si", 0.6691, 0.8354, 0.6311], ["Si", 0.5004, 0.0045, 0.6315], ["Si", 0.6692, 0.335, 0.6304], ["Si", 0.832, 0.6679, 0.6299], ["Si", 0.8326, 0.1651, 0.6308], ["C", 0.1676, 0.6684, 0.6159], ["C", 0.3352, 0.0026, 0.6155], ["C", 0.1672, 0.1694, 0.6157], ["C", 0.3341, 0.5014, 0.6153], ["C", 0.5003, 0.8359, 0.6177], ["C", 0.5023, 0.3355, 0.6167], ["C", 0.6667, 0.6689, 0.6159], ["C", 0.8346, 0.0017, 0.6156], ["C", 0.6676, 0.1677, 0.6164], ["C", 0.8329, 0.5013, 0.6154], ["C", 0.0017, 0.8347, 0.6164], ["C", 0.9996, 0.335, 0.6177], ["Si", 0.1668, 0.6668, 0.5723], ["Si", 0.3338, 0.0002, 0.5722], ["Si", 0.1667, 0.1673, 0.5724], ["Si", 0.3335, 0.5001, 0.5723], ["Si", 0.5, 0.8338, 0.5731], ["Si", 0.5006, 0.3338, 0.5727], ["Si", 0.6664, 0.667, 0.5725], ["Si", 0.8335, 0.0003, 0.5724], ["Si", 0.6667, 0.1665, 0.5726], ["Si", 0.833, 0.4999, 0.5722], ["Si", 0.0003, 0.8335, 0.5725], ["Si", 0.9998, 0.3333, 0.573], ["C", 0.1667, 0.5, 0.5579], ["C", 0.3333, 0.8333, 0.5579], ["C", 0.1667, 1.0, 0.5579], ["C", 0.3333, 0.3333, 0.5579], ["C", 0.5, 0.6667, 0.5579], ["C", 0.5, 0.1667, 0.5579], ["C", 0.6667, 0.5, 0.5579], ["C", 0.8333, 0.8333, 0.5579], ["C", 0.6667, 1.0, 0.5579], ["C", 0.8333, 0.3333, 0.5579], ["C", 0.0, 0.6667, 0.5579], ["C", 0.0, 0.1667, 0.5579], ["Si", 0.1667, 0.5, 0.5144], ["Si", 0.3333, 0.8333, 0.5144], ["Si", 0.1667, 1.0, 0.5144], ["Si", 0.3333, 0.3333, 0.5144], ["Si", 0.5, 0.6667, 0.5144], ["Si", 0.5, 0.1667, 0.5144], ["Si", 0.6667, 0.5, 0.5144], ["Si", 0.8333, 0.8333, 0.5144], ["Si", 0.6667, 1.0, 0.5144], ["Si", 0.8333, 0.3333, 0.5144], ["Si", 0.0, 0.6667, 0.5144], ["Si", 0.0, 0.1667, 0.5144], ["C", 0.1667, 0.6667, 0.4999], ["C", 0.3333, 0.0, 0.4999], ["C", 0.1667, 0.1667, 0.4999], ["C", 0.3333, 0.5, 0.4999], ["C", 0.5, 0.8333, 0.4999], ["C", 0.5, 0.3333, 0.4999], ["C", 0.6667, 0.6667, 0.4999], ["C", 0.8333, 0.0, 0.4999], ["C", 0.6667, 0.1667, 0.4999], ["C", 0.8333, 0.5, 0.4999], ["C", 0.0, 0.8333, 0.4999], ["C", 0.0, 0.3333, 0.4999], ["Si", 0.1667, 0.6667, 0.4565], ["Si", 0.3333, 0.0, 0.4565], ["Si", 0.1667, 0.1667, 0.4565], ["Si", 0.3333, 0.5, 0.4565], ["Si", 0.5, 0.8333, 0.4565], ["Si", 0.5, 0.3333, 0.4565], ["Si", 0.6667, 0.6667, 0.4565], ["Si", 0.8333, 0.0, 0.4565], ["Si", 0.6667, 0.1667, 0.4565], ["Si", 0.8333, 0.5, 0.4565], ["Si", 0.0, 0.8333, 0.4565], ["Si", 0.0, 0.3333, 0.4565], ["C", 1.0, 0.5, 0.4421], ["C", 0.1667, 0.8333, 0.4421], ["C", 0.0, 0.0, 0.4421], ["C", 0.1667, 0.3333, 0.4421], ["C", 0.3333, 0.6667, 0.4421], ["C", 0.3333, 0.1667, 0.4421], ["C", 0.5, 0.5, 0.4421], ["C", 0.6667, 0.8333, 0.4421], ["C", 0.5, 1.0, 0.4421], ["C", 0.6667, 0.3333, 0.4421], ["C", 0.8333, 0.6667, 0.4421], ["C", 0.8333, 0.1667, 0.4421], ["Si", 1.0, 0.5, 0.3986], ["Si", 0.1667, 0.8333, 0.3986], ["Si", 0.0, 0.0, 0.3986], ["Si", 0.1667, 0.3333, 0.3986], ["Si", 0.3333, 0.6667, 0.3986], ["Si", 0.3333, 0.1667, 0.3986], ["Si", 0.5, 0.5, 0.3986], ["Si", 0.6667, 0.8333, 0.3986], ["Si", 0.5, 1.0, 0.3986], ["Si", 0.6667, 0.3333, 0.3986], ["Si", 0.8333, 0.6667, 0.3986], ["Si", 0.8333, 0.1667, 0.3986], ["C", 0.1667, 0.6667, 0.3841], ["C", 0.3333, 0.0, 0.3841], ["C", 0.1667, 0.1667, 0.3841], ["C", 0.3333, 0.5, 0.3841], ["C", 0.5, 0.8333, 0.3841], ["C", 0.5, 0.3333, 0.3841], ["C", 0.6667, 0.6667, 0.3841], ["C", 0.8333, 0.0, 0.3841], ["C", 0.6667, 0.1667, 0.3841], ["C", 0.8333, 0.5, 0.3841], ["C", 0.0, 0.8333, 0.3841], ["C", 0.0, 0.3333, 0.3841], ["H", 0.1667, 0.6667, 0.3595], ["H", 0.3333, 0.0, 0.3595], ["H", 0.1667, 0.1667, 0.3595], ["H", 0.3333, 0.5, 0.3595], ["H", 0.5, 0.8333, 0.3595], ["H", 0.5, 0.3333, 0.3595], ["H", 0.6667, 0.6667, 0.3595], ["H", 0.8333, 0.0, 0.3595], ["H", 0.6667, 0.1667, 0.3595], ["H", 0.8333, 0.5, 0.3595], ["H", 0.0, 0.8333, 0.3595], ["H", 0.0, 0.3333, 0.3595], ["Si", 0.9981, 0.4984, 0.0], ["Si", 0.1647, 0.8272, 0.0004], ["Si", 0.9958, 0.9981, 0.9998], ["Si", 0.1686, 0.3329, 0.9983], ["Si", 0.3313, 0.6621, 0.9999], ["Si", 0.3299, 0.1628, 0.0], ["Si", 0.4985, 0.4967, 0.9988], ["Si", 0.6607, 0.8288, 0.0006], ["Si", 0.4992, 0.9985, 0.0001], ["Si", 0.6642, 0.3301, 0.9978], ["Si", 0.8332, 0.6663, 0.9991], ["Si", 0.8327, 0.1718, 0.0014], ["C", 0.1654, 0.6637, 0.0148], ["C", 0.331, 0.9964, 0.0143], ["C", 0.1637, 0.1643, 0.0136], ["C", 0.3334, 0.498, 0.0142], ["C", 0.4964, 0.8307, 0.0143], ["C", 0.4984, 0.3301, 0.0134], ["C", 0.6655, 0.6642, 0.0136], ["C", 0.8302, 0.9996, 0.0141], ["C", 0.6642, 0.166, 0.0146], ["C", 0.8303, 0.4978, 0.0133], ["C", 0.0002, 0.8331, 0.0139], ["C", 0.0022, 0.3342, 0.0141], ["Si", 0.1665, 0.6661, 0.058], ["Si", 0.3327, 0.9991, 0.0578], ["Si", 0.166, 0.1663, 0.0574], ["Si", 0.3332, 0.4995, 0.0575], ["Si", 0.499, 0.8326, 0.0578], ["Si", 0.5, 0.3328, 0.0572], ["Si", 0.6662, 0.6658, 0.0574], ["Si", 0.8328, 1.0, 0.0578], ["Si", 0.6659, 0.1667, 0.0578], ["Si", 0.8323, 0.4992, 0.0572], ["Si", 0.0003, 0.8335, 0.0576], ["Si", 0.001, 0.3338, 0.0577], ["C", 0.1667, 0.5, 0.0723], ["C", 0.3333, 0.8333, 0.0723], ["C", 0.1667, 1.0, 0.0723], ["C", 0.3333, 0.3333, 0.0723], ["C", 0.5, 0.6667, 0.0723], ["C", 0.5, 0.1667, 0.0723], ["C", 0.6667, 0.5, 0.0723], ["C", 0.8333, 0.8333, 0.0723], ["C", 0.6667, 1.0, 0.0723], ["C", 0.8333, 0.3333, 0.0723], ["C", 0.0, 0.6667, 0.0723], ["C", 0.0, 0.1667, 0.0723], ["Si", 0.1667, 0.5, 0.1158], ["Si", 0.3333, 0.8333, 0.1158], ["Si", 0.1667, 1.0, 0.1158], ["Si", 0.3333, 0.3333, 0.1158], ["Si", 0.5, 0.6667, 0.1158], ["Si", 0.5, 0.1667, 0.1158], ["Si", 0.6667, 0.5, 0.1158], ["Si", 0.8333, 0.8333, 0.1158], ["Si", 0.6667, 1.0, 0.1158], ["Si", 0.8333, 0.3333, 0.1158], ["Si", 0.0, 0.6667, 0.1158], ["Si", 0.0, 0.1667, 0.1158], ["C", 0.1667, 0.6667, 0.1303], ["C", 0.3333, 0.0, 0.1303], ["C", 0.1667, 0.1667, 0.1303], ["C", 0.3333, 0.5, 0.1303], ["C", 0.5, 0.8333, 0.1303], ["C", 0.5, 0.3333, 0.1303], ["C", 0.6667, 0.6667, 0.1303], ["C", 0.8333, 0.0, 0.1303], ["C", 0.6667, 0.1667, 0.1303], ["C", 0.8333, 0.5, 0.1303], ["C", 0.0, 0.8333, 0.1303], ["C", 0.0, 0.3333, 0.1303], ["Si", 0.1667, 0.6667, 0.1737], ["Si", 0.3333, 0.0, 0.1737], ["Si", 0.1667, 0.1667, 0.1737], ["Si", 0.3333, 0.5, 0.1737], ["Si", 0.5, 0.8333, 0.1737], ["Si", 0.5, 0.3333, 0.1737], ["Si", 0.6667, 0.6667, 0.1737], ["Si", 0.8333, 0.0, 0.1737], ["Si", 0.6667, 0.1667, 0.1737], ["Si", 0.8333, 0.5, 0.1737], ["Si", 0.0, 0.8333, 0.1737], ["Si", 0.0, 0.3333, 0.1737], ["C", 1.0, 0.5, 0.1881], ["C", 0.1667, 0.8333, 0.1881], ["C", 0.0, 0.0, 0.1881], ["C", 0.1667, 0.3333, 0.1881], ["C", 0.3333, 0.6667, 0.1881], ["C", 0.3333, 0.1667, 0.1881], ["C", 0.5, 0.5, 0.1881], ["C", 0.6667, 0.8333, 0.1881], ["C", 0.5, 1.0, 0.1881], ["C", 0.6667, 0.3333, 0.1881], ["C", 0.8333, 0.6667, 0.1881], ["C", 0.8333, 0.1667, 0.1881], ["Si", 1.0, 0.5, 0.2316], ["Si", 0.1667, 0.8333, 0.2316], ["Si", 0.0, 0.0, 0.2316], ["Si", 0.1667, 0.3333, 0.2316], ["Si", 0.3333, 0.6667, 0.2316], ["Si", 0.3333, 0.1667, 0.2316], ["Si", 0.5, 0.5, 0.2316], ["Si", 0.6667, 0.8333, 0.2316], ["Si", 0.5, 1.0, 0.2316], ["Si", 0.6667, 0.3333, 0.2316], ["Si", 0.8333, 0.6667, 0.2316], ["Si", 0.8333, 0.1667, 0.2316], ["C", 0.1667, 0.6667, 0.2461], ["C", 0.3333, 0.0, 0.2461], ["C", 0.1667, 0.1667, 0.2461], ["C", 0.3333, 0.5, 0.2461], ["C", 0.5, 0.8333, 0.2461], ["C", 0.5, 0.3333, 0.2461], ["C", 0.6667, 0.6667, 0.2461], ["C", 0.8333, 0.0, 0.2461], ["C", 0.6667, 0.1667, 0.2461], ["C", 0.8333, 0.5, 0.2461], ["C", 0.0, 0.8333, 0.2461], ["C", 0.0, 0.3333, 0.2461], ["H", 0.1667, 0.6667, 0.2707], ["H", 0.3333, 0.0, 0.2707], ["H", 0.1667, 0.1667, 0.2707], ["H", 0.3333, 0.5, 0.2707], ["H", 0.5, 0.8333, 0.2707], ["H", 0.5, 0.3333, 0.2707], ["H", 0.6667, 0.6667, 0.2707], ["H", 0.8333, 0.0, 0.2707], ["H", 0.6667, 0.1667, 0.2707], ["H", 0.8333, 0.5, 0.2707], ["H", 0.0, 0.8333, 0.2707], ["H", 0.0, 0.3333, 0.2707], ["Hf", 0.5269, 0.8522, 0.8187], ["O", 0.8244, 0.6565, 0.6672], ["O", 0.2655, 0.025, 0.849], ["O", 0.1904, 0.8431, 0.6681], ["O", 0.504, 0.4947, 0.7769], ["Hf", 0.8237, 0.0255, 0.7672], ["O", 0.3311, 0.2678, 0.9015], ["O", 0.1675, 0.8158, 0.9611], ["O", 0.1312, 0.8399, 0.7876], ["Hf", 0.8157, 0.5166, 0.6974], ["O", 0.8521, 0.883, 0.8407], ["O", 0.7239, 0.08, 0.9069], ["O", 0.4104, 0.3695, 0.8387], ["O", 0.3259, 0.7955, 0.904], ["Hf", 0.1693, 0.1794, 0.7536], ["O", 0.4728, 0.1107, 0.9032], ["O", 0.6378, 0.8289, 0.7766], ["O", 0.7265, 0.0425, 0.8209], ["O", 0.1767, 0.5108, 0.7205], ["O", 0.8542, 0.2184, 0.7776], ["O", 0.9752, 0.1492, 0.7311], ["O", 0.4959, 0.6505, 0.8325], ["O", 0.6878, 0.3361, 0.6689], ["Hf", 0.1688, 0.6652, 0.6958], ["O", 0.8471, 0.6769, 0.8976], ["O", 0.8316, 0.1826, 0.9635], ["O", 0.2187, 0.5034, 0.8438], ["O", 0.9967, 0.5253, 0.6682], ["Mg", 0.3458, 0.0307, 0.8056], ["Hf", 0.3841, 0.6709, 0.8755], ["Hf", 0.0122, 0.3871, 0.7527], ["Hf", 0.1623, 0.6227, 0.9341], ["O", 0.4939, 0.0015, 0.9621], ["Hf", 0.3439, 0.4714, 0.8091], ["O", 0.8886, 0.3895, 0.8411], ["Hf", 0.3403, 0.4771, 0.6974], ["O", 0.4931, 0.4884, 0.9615], ["O", 0.0713, 0.6163, 0.8893], ["Hf", 0.0166, 0.8261, 0.7513], ["O", 0.4719, 0.9579, 0.7842], ["Hf", 0.9495, 0.8229, 0.9287], ["O", 0.5023, 0.0263, 0.6699], ["Hf", 0.5155, 0.3211, 0.7554], ["O", 0.9734, 0.9896, 0.9613], ["O", 0.1828, 0.3464, 0.6684], ["Hf", 0.7968, 0.9978, 0.8677], ["O", 0.3184, 0.6509, 0.6684], ["Hf", 0.7951, 0.0068, 0.9416], ["O", 0.3324, 0.177, 0.7778], ["Hf", 0.4261, 0.2185, 0.8669], ["Hf", 0.201, 0.8341, 0.8706], ["O", 0.5412, 0.1667, 0.8334], ["O", 0.6626, 0.3204, 0.78], ["O", 0.8775, 0.3736, 0.9016], ["O", 0.9984, 0.0037, 0.6674], ["Hf", 0.4509, 0.8158, 0.7506], ["Hf", 0.8465, 0.984, 0.6949], ["O", 0.0065, 0.5066, 0.9625], ["Hf", 0.0411, 0.3895, 0.8722], ["O", 0.1622, 0.0049, 0.7266], ["O", 0.3499, 0.6733, 0.7853], ["Hf", 0.3449, 0.4174, 0.9289], ["Hf", 0.6833, 0.2444, 0.9197], ["O", 0.6798, 0.0079, 0.7273], ["O", 0.327, 0.1592, 0.6669], ["O", 0.8175, 0.1474, 0.6695], ["O", 0.4855, 0.6654, 0.7261], ["O", 0.8378, 0.3501, 0.7202], ["O", 0.3215, 0.1457, 0.9623], ["Mg", 0.167, 0.6765, 0.8058], ["O", 0.6846, 0.8472, 0.6684], ["O", 0.996, 0.0014, 0.7774], ["O", 0.6632, 0.3192, 0.9601], ["O", 0.481, 0.5789, 0.8956], ["O", 0.1825, 0.3355, 0.9609], ["O", 0.9997, 0.6715, 0.7202], ["O", 0.6406, 0.3719, 0.8848], ["O", 0.1697, 0.3454, 0.7775], ["Mg", 0.5796, 0.5489, 0.8599], ["O", 0.4924, 0.5049, 0.6678], ["Hf", 0.3212, 0.0252, 0.6975], ["O", 0.0357, 0.7103, 0.8414], ["O", 0.8482, 0.6827, 0.962], ["Hf", 0.7315, 0.2436, 0.8134], ["O", 0.1496, 0.914, 0.9085], ["O", 0.8609, 0.9301, 0.9061], ["O", 0.7512, 0.5781, 0.8377], ["Hf", 0.8518, 0.5275, 0.8731], ["Hf", 0.3363, 0.0023, 0.9372], ["O", 0.3221, 0.6537, 0.9621], ["O", 0.9771, 0.1904, 0.866], ["O", 0.828, 0.847, 0.7294], ["Hf", 0.648, 0.6623, 0.7504], ["O", 0.5745, 0.8628, 0.8655], ["O", 0.3327, 0.3242, 0.7259], ["O", 0.3168, 0.8404, 0.7214], ["O", 0.3274, 0.7956, 0.8393], ["O", 0.0265, 0.5299, 0.779], ["Hf", 0.6769, 0.1676, 0.7007], ["O", 0.6607, 0.5028, 0.7266], ["Hf", 0.9031, 0.7586, 0.8191], ["O", 0.2088, 0.489, 0.9068], ["O", 0.6558, 0.8346, 0.9629], ["O", 0.5034, 0.1674, 0.7219], ["O", 0.8294, 0.6995, 0.7759]]}, "definitions": "The barrier for holes is the channel's valence edge less the insulator's, and that for electrons is the insulator's conduction edge less the channel's. By our own rule, the glass's valence edge passes over one filled level for every 20 anions, which in oxides usually puts it 0.2 to 0.7 eV under the highest, and with nitrogen can put it further. Its conduction edge passes over up to as many empty levels that are spread over fewer than ten atoms.", "run_times": ["r²SCAN and HSE06 on the channel's crystal (8 atoms): 8 s on 16 vCPUs (Intel Xeon).", "melt, quench and vibrations of the glass with PET-MAD, 6 runs (104 atoms): 1,799 to 2,653 s each on 4 vCPUs (AMD EPYC).", "r²SCAN relaxation of the glass in the DFT code, 6 runs (104 atoms): 200 to 712 s each on 16 vCPUs (AMD EPYC).", "levels of the glass in the DFT code, once with HSE06 and twice with dielectric-dependent PBE0, 6 runs (104 atoms): 451 to 629 s each on 16 vCPUs (AMD EPYC).", "melt and quench of the insulator on the channel with PET-MAD, 10 runs (273 atoms): 1,265 to 5,792 s each on 16 vCPUs (AMD EPYC).", "r²SCAN relaxation of the stack in the DFT code, 10 runs (369 atoms): 185 to 713 s each on 16 vCPUs (AMD EPYC, Intel Xeon)."]}